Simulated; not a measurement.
{"step": "SiH4* → SiH3* + H*", "covered_by": "CO*, 4 in the cell, or 3.6 a nm²", "face": "CoSi₂(111)", "about": "Part of a network of reactions for the thermal atomic layer deposition of CoSi2 on itself. The slab was cut from the crystal at rev-vdW-DF2's lattice (a = 5.349 Å), and is 10.7 Å thick, with its lowest 50% of atoms held and Si outermost. In rev-vdW-DF2 it had the lowest surface energy of 18 endings of 9 low-index faces that aren't polar, each in its smallest cell, at chemical potentials midway between those of the film's equilibria with its two neighbouring solids. In rev-vdW-DF2's tests of this slab with Cl, CO and an adatom, a finer k-mesh than the energies' moved an energy of adsorption by up to 0.02 eV (1.6%), a wider cell (where the site was the same) by 0.01 eV (1.2%), and more held layers by 0.09 eV (7.5%), where the percentages are of those energies' mean size.", "method": "Plane-wave PAW DFT in our DFT code. rev-vdW-DF2 made the structures and vibrations, from starts that learned potentials proposed, and r²SCAN+rVV10, optB88-vdW and RPBE are single points on those structures. optB88-vdW is close kin to rev-vdW-DF2, so their agreement shows little. RPBE has no dispersion, so it binds large fragments too weakly, to the slab and to each other. A star marks what is adsorbed. Energies are electronic, with no zero-point energy unless they say so. PET-MAD ran with D3 dispersion. The slab is Co36Si72, with its lowest 54 atoms held, in a cell of 1.12 nm² by 27.5 Å, with a dipole correction. Its k-mesh is 2×2 shifted for structures and 3×3 shifted for energies, which are extrapolated from a Gaussian smearing of 0.2 eV. Each energy had a search for lower electronic states. rev-vdW-DF2's also tested for a magnet, and the other methods have spin only where it found one. In a bond or a structure the slab's atoms are marked (s) and the layer's (l), and z is from the slab's highest atom under the layer alone. Atoms count as bonded within 1.22 times the sum of their covalent radii plus 0.1 Å, and hollows of different stacking aren't told apart. Wavenumbers are with the slab held still, so by the reduced mass the stretch of a bond to one of its atoms is too low, by up to about half where that atom is much the lighter. The layer is held still too, so the stretch of a heavy atom's bond to one of its light atoms can be several times too low. The layer's copies are spectators, and whatever the equation names is added to them. Every structure has that same count, which stay whole on the slab but are arranged anew, and its energy is taken against the layer alone, as its own search arranged it, which needn't be the lowest way. What is added can squeeze the spectators into the rest of a small cell, which can cost more than on a wide face at this coverage. Only a metal atom that is added, bare or in a complex, may bond to spectators, and not if one of its ligands is their like. Any other bond to one counts as another species, and so as another step. Whether such a layer would form, or last at a process's temperature, isn't tested here. Each reactant and product is at its lowest found, in a cell of its own with the whole layer. But SiH4* was sought by landing the free molecule, so a lower form may lie behind a barrier. A path may pass through such a form, and the values still count from the given one.", "the_layer_alone_in_rev-vdW-DF2": {"copies_by_their_bonds": {"C to 1 Co": 4}}, "search": "The learned potential PET-MAD began 18 scans and 40 guesses with the bonds half made, tried tops in 160 further arrangements of the spectators, and refined the lowest. DFT tried 2 of its lowest paths, and a lower one may exist. Moves between sites, of the spectators too, are taken to be faster than the step.", "known_errors": ["Against 15 barriers of small molecules on Ru, Rh, Ir and NiAl, derived from measurements (three are those of functionals that match molecular beams, one of them RPBE), the mean absolute error was 0.41 eV (46% of the mean size) in rev-vdW-DF2, 0.50 (55%) in r²SCAN+rVV10, 0.35 (39%) in optB88-vdW and 0.16 (18%) in RPBE. On average rev-vdW-DF2 put the 7 from the gas 0.56 eV (77%) too low, the 5 splittings on the surface 0.29 eV (31%) too low and the 3 recombinations 0.28 eV (22%) too high. In rev-vdW-DF2, 29 differences between them of over 0.2 eV (0.87 on average) were 58% off, and 86% had the right sign. So rev-vdW-DF2 missed our pass mark (0.2 eV and 25%, with differences under 50% off and 85% right in sign). RPBE met it. Trends between faces are barely tested. No measured case had a halogen, a precursor or a large ligand, or was on Mo or a silicide.", "That check is of clean faces. Among spectators only two values were checked, water's binding among O on Ru and CO's barrier to burning among O on Rh (with 0.44 of a layer, against the measured 0.5), and the mean absolute error was 0.18 eV (20% of the mean size) in rev-vdW-DF2, 0.33 (37%) in r²SCAN+rVV10, 0.18 (21%) in optB88-vdW and 0.27 (30%) in RPBE. These are too few for a pass.", "A lower arrangement may exist. A fragment that is no step's reactant has seldom had such a start.", "Of 161 random states and tops on covered faces, a search twice as long from another seed found one lower by over 0.1 eV for 29 (18%), by 1.12 eV at most, and only a higher one for 25. It found one for 1 of the 2 that had none.", "In 14 random cases with no spin in the narrower cells, VASP's r²SCAN+rVV10 gave the saddles' heights over their two ends within 0.008 eV of this program's on average (1.0% of their mean size), and 0.04 eV at worst."], "outcome": "The top is a saddle that was converged on DFT's forces, with a negative curvature along its mode. DFT relaxations from its two sides gave the structures before and after it. Those could stop at 0.05 eV/Å, so either may be a shelf and no true minimum.", "top_above_the_reactants_eV": {"covered": {"rev-vdW-DF2": 0.68, "r²SCAN+rVV10": 0.61, "optB88-vdW": 0.77, "RPBE": 0.8, "range": "0.19 eV, 27% of their mean size (0.16 eV without RPBE)"}}, "top_above_the_free_molecule_eV": {"covered": {"rev-vdW-DF2": 0.4, "r²SCAN+rVV10": 0.34, "optB88-vdW": 0.42, "RPBE": 0.92, "range": "0.58 eV, 112% of their mean size (0.08 eV without RPBE)", "signs": "agree"}}, "top_above_the_products_eV": {"covered": {"rev-vdW-DF2": 1.15, "r²SCAN+rVV10": 1.29, "optB88-vdW": 1.13, "RPBE": 1.02, "range": "0.27 eV, 24% of their mean size (0.16 eV without RPBE)"}}, "reaction_energy_eV": {"covered": {"rev-vdW-DF2": -0.47, "r²SCAN+rVV10": -0.68, "optB88-vdW": -0.35, "RPBE": -0.21, "range": "0.47 eV, 110% of their mean size (0.33 eV without RPBE)", "signs": "agree"}, "clean": {"rev-vdW-DF2": -1.02, "r²SCAN+rVV10": -1.31, "optB88-vdW": -0.86, "RPBE": -0.82}}, "rates": {"about": "By transition-state theory, at kT/h over the highest in free energy of the top and the two sides, with no tunnelling, diffusion or count of equivalent paths. Where two fragments meet, a constant is per site, and is to be multiplied by both coverages. The adsorbate's atoms vibrate harmonically on a rigid slab, with imaginary modes and those under 50 cm⁻¹ raised to that, which understates the entropy of what is loosely bound. They leave out the layer's own vibrations and the entropy of its arrangements.", "°C": [200, 300, 400], "forward": {"rev-vdW-DF2_zero_point_change_to_the_top_eV": -0.06, "rev-vdW-DF2_prefactor_over_the_top_at_300_°C_per_s": "5.8e+11", "log10_rate_constant_per_s": {"rev-vdW-DF2": [5.1, 6.3, 7.1], "r²SCAN+rVV10": [5.9, 6.9, 7.6], "optB88-vdW": [4.2, 5.5, 6.4], "RPBE": [3.8, 5.2, 6.2], "range": [2.1, 1.7, 1.4], "range_without_RPBE": [1.7, 1.4, 1.2]}}, "backward": {"rev-vdW-DF2_zero_point_change_to_the_top_eV": -0.06, "rev-vdW-DF2_prefactor_over_the_top_at_300_°C_per_s": "2.6e+13", "log10_rate_constant_per_s": {"rev-vdW-DF2": [1.8, 3.9, 5.3], "r²SCAN+rVV10": [0.3, 2.7, 4.3], "optB88-vdW": [2.0, 4.1, 5.5], "RPBE": [3.2, 5.0, 6.3], "range": [2.9, 2.3, 2.0], "range_without_RPBE": [1.7, 1.4, 1.2]}}, "from_the_gas": {"about": "Of an ideal gas that is trapped at every collision, and then either leaves or takes this step, on 15 sites a nm². It assumes a free way to where the path begins, which may be a ready hole in the layer, so the real chance may be orders of magnitude lower.", "collisions_per_site_and_s_at_10_Pa": [14000.0, 13000.0, 12000.0], "log10_chance_per_collision_if_the_way_in_is_free": {"rev-vdW-DF2": [-6.3, -5.5, -4.9], "r²SCAN+rVV10": [-5.7, -4.9, -4.4], "optB88-vdW": [-6.5, -5.7, -5.0], "RPBE": [-11.9, -10.1, -8.8], "range": [6.2, 5.2, 4.4], "range_without_RPBE": [0.8, 0.8, 0.6]}}}, "in_rev-vdW-DF2": {"apart": {"SiH4*": "it lies clear of the slab", "H*": "H to 1 Si", "SiH3*": "Si to 1 Co and 3 Si"}, "along_the_path": {"before": {"eV_against_the_top_on_the_structures_mesh": -0.61, "parting_Si1–H5_Å": 1.5, "bonded": "it lies clear of the slab"}, "top": {"eV_against_the_top_on_the_structures_mesh": 0.0, "parting_Si1–H5_Å": 1.74, "bonded": "Si to 1 Si; H to 1 Si"}, "after": {"eV_against_the_top_on_the_structures_mesh": -0.83, "parting_Si1–H5_Å": 2.62, "bonded": "Si to 1 Si; H to 1 Co and 1 Si"}}, "at_the_top": {"bonds_to_the_slab_Å": {"Si1–Si(s)": [2.61], "H5–Si(s)": [1.66]}, "own_bonds_Å": {"Si1–H2": 1.49, "Si1–H3": 1.49, "Si1–H4": 1.49, "Si1–H5": 1.74}, "bader_charge_e": -0.18, "bader_charges_e": {"Si1": 2.37, "H2": -0.63, "H3": -0.62, "H4": -0.63, "H5": -0.67}, "work_function_eV": {"the_layer_alone": 5.38, "with_it": 5.04}, "wavenumbers_cm-1": "566i 41 68 175 313 387 596 698 797 882 905 1450 2145 2174 2178", "to_the_nearest_spectators_Å": ["H3–O(l) 2.89", "H2–O(l) 3.05", "H2–O(l) 4.66"], "structure_Å": "Si1 0.00 0.00 2.57; H2 -0.17 1.37 3.15; H3 -1.27 -0.77 2.64; H4 1.12 -0.75 3.21; H5 0.97 0.53 1.23; Si(s) 0.06 -0.03 -0.04; O(l) -3.73 -2.29 2.63; O(l) 0.13 4.35 2.63; O(l) -3.65 4.43 2.63"}}, "notes": ["On the clean face, the Si–H distance is already 2.01 Å in the minimum before the saddle, which is past what counts as a bond. ", "Where a top lies below the reactants or the products, the barrier is only the rise to the higher of those.", "In RPBE the reactant lies above the free molecule at this structure, so barriers and rates from that state mean little there."], "run_times": ["a search for a fragment's layers with the learned potential PET-MAD (144 atoms): 5,457 s on 16 vCPUs (AMD EPYC).", "anneals by molecular dynamics, and relaxations with a learned potential, and not DFT (116 atoms): 148 s on one shared H100.", "relaxations with a learned potential, and not DFT (116 atoms): 1 s on one shared H100.", "rev-vdW-DF2 relaxation of a slab in our DFT code, 4 runs (116 atoms): 74 to 134 s each on 16 vCPUs (AMD EPYC).", "rev-vdW-DF2 single point on a slab in our DFT code, with a search for lower electronic states, 3 runs (116 to 121 atoms): 50 to 1,079 s each on 16 vCPUs (AMD EPYC, Intel Xeon).", "a search for a fragment's poses with the learned potential PET-MAD (113 atoms): 238 s on 16 vCPUs (AMD EPYC).", "a search for a step's saddles with the learned potential PET-MAD, 2 runs (113 to 121 atoms): 2,460 to 4,956 s each on 16 vCPUs (AMD EPYC, Intel Xeon).", "a search for a fragment's poses among spectators with the learned potential PET-MAD (121 atoms): 677 s on 16 vCPUs (AMD EPYC).", "rev-vdW-DF2 search for a saddle and its ends in our DFT code, with the learned potential PET-MAD choosing the steps (121 atoms): 1,908 s on 16 vCPUs (AMD EPYC).", "r²SCAN+rVV10 single point on a slab in our DFT code, with a search for lower electronic states, 2 runs (116 to 121 atoms): 226 to 242 s each on 16 vCPUs (AMD EPYC).", "optB88-vdW single point on a slab in our DFT code, with a search for lower electronic states, 2 runs (116 to 121 atoms): 78 to 113 s each on 16 vCPUs (AMD EPYC, Intel Xeon).", "RPBE single point on a slab in our DFT code, with a search for lower electronic states, 2 runs (116 to 121 atoms): 49 to 81 s each on 16 vCPUs (AMD EPYC, Intel Xeon).", "rev-vdW-DF2 force constants of an adsorbate by finite differences in our DFT code (121 atoms): 416 s on 16 vCPUs (AMD EPYC)."]}